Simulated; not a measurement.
{"material": "amorphous Pr₀.₇Be₀.₃O₁.₃₅ on InGaAs₂", "family": "amorphous insulators on silicon, germanium and other cubic channels", "design": {"channel": "InGaAs2", "host": "Pr", "guest": "Be", "share": 0.3, "nitrogen": 0}, "what": "one periodic stack of amorphous Pr₀.₇Be₀.₃O₁.₃₅ and InGaAs₂(001), with two interfaces", "formula": "Be18Ga24In24Pr42As40O93", "method": "A stack is periodic, with two abrupt interfaces on InGaAs₂(001), and has no native oxide, interlayer, hydrogen or fixed charge. Both of the channel's faces end in Ga and In. The insulator has just enough extra anions to take the electrons of the faces' cut bonds. The channel is an unstrained, ordered cell of eight atoms, and not a random alloy. The insulator was melted and quenched between the faces by the learned potential PET-MAD, with every mass set to 25 u, under restraints that keep the channel whole, its back bonds free of anions, the anions apart and the film unpolarised. Then r²SCAN relaxed it for up to about eight steps at one k-point, with the channel's inner planes held, and lined up the two sides by the potentials at their atoms. The insulator's edges are medians over 6 cells of the glass alone, which PET-MAD quenched and r²SCAN relaxed. They are from PBE0 with 1/ε∞ of exact exchange, in one snapshot of PET-MAD's zero-point and 300 K vibrations. The channel's edges are HSE06's at r²SCAN's lattice, with the valence edge raised as spin–orbit coupling raises r²SCAN's. The code is our DFT code, but for the channel's lattice and spin–orbit shift and the glass's ε∞, which are VASP's.", "check_against_measurements": {"summary": "This method failed its check, against internal photoemission from one group on 12 channels and photoemission from seven groups on silicon. Between channels, a change in the insulator's conduction edge over the channel's valence edge was 0.68 eV off (root mean square), where 0.5 was allowed and predicting no change gives 0.70. A change of insulator was 0.69 eV off for electrons, against 0.64, and 0.87 for holes, against 0.92. Without silica, both were about twice as far off as predicting no change. Against internal photoemission, the conduction edges of insulators other than silica lay 0.5 eV too low on silicon, on average, and 0.5 eV too high on germanium. Barriers for holes were 0.7 eV too high on average, and Al₂O₃'s and HfO₂'s on silicon 0.9 to 2.3 eV too high. Nine of the alloy channels weren't compared, SiGe among them. The channel's gap, which the barrier for electrons subtracts, is unchecked, as are the density, the permittivity and the bonds.", "properties": {}}, "known_limit": "Where our DFT code holds a lanthanide's 4f shell in the core, it uses pslibrary's PAW files with an added f projector. That projector was set by agreement with VASP, so a repeat in VASP isn't wholly independent.", "caveats": ["The potential feels no long-range field, and it sets where the ions near the interface end up, and so the interface's dipole. Melting eight pairs again in r²SCAN moved their mean barriers by up to 0.7 eV, and the standard errors leave that out.", "A stack has a gap if r²SCAN gives it over 0.3 eV at its one k-point. The others are averaged in, and the mean is unsound if they are the majority.", "The learned potential treated Pr as La. DFT has Pr with its 4f shell in the core, so the edges leave out any 4f levels.", "By our own rule, a cell is partly crystallised if its cations' strongest Bragg peak is over half a perfect crystal's. Glassy ones have 0.15 to 0.4 of it, and some lie between.", "The hybrid's gaps of these glasses can miss those of real films by about 2 eV either way. Silica's is 9.9 eV against a measured 8.9 (Afanas'ev and Stesmans, 2000)."], "this_stack": {"electron_barrier_ev": 2.795, "hole_barrier_ev": 2.159, "r2scan_gap_at_one_k_point_ev": 1.562}, "mean_of_all_stacks": {"electron_barrier_ev": 2.903, "hole_barrier_ev": 2.051, "percent_with_a_gap": 90.0}, "partly_crystallised": false, "strongest_bragg_peak_of_the_cations": 0.168, "mean_atom_of_the_channel_faces": {"bonds_to_insulator_anions": 2.062, "bonds_to_insulator_cations": 0.125, "bonds_along_the_face": 0.0, "share_with_under_four_bonds": 0.0}, "largest_force_left_ev_angstrom": 0.046, "quench_ps": 14.4, "structure_from_learned_potential": {"lattice_angstrom": [[11.782, 0.0, 0.0], [0.0, 11.782, 0.0], [0.0, 0.0, 33.11]], "sites_fractional": [["Ga", 0.0024, 0.9951, 0.4436], ["In", 0.2761, 0.2741, 0.44], ["Ga", 0.0267, 0.497, 0.4406], ["In", 0.2418, 0.7279, 0.4519], ["Ga", 0.4976, 0.0152, 0.4465], ["In", 0.7065, 0.2324, 0.4514], ["Ga", 0.4923, 0.4893, 0.4468], ["In", 0.7797, 0.7856, 0.4367], ["As", 0.1266, 0.375, 0.3943], ["As", 0.3897, 0.1292, 0.399], ["As", 0.1258, 0.8702, 0.4023], ["As", 0.3931, 0.6324, 0.4029], ["As", 0.6147, 0.3755, 0.4011], ["As", 0.8848, 0.1401, 0.4069], ["As", 0.6104, 0.8811, 0.4007], ["As", 0.8953, 0.626, 0.4007], ["Ga", 0.9984, 0.2511, 0.3558], ["In", 0.2506, 0.9995, 0.3562], ["Ga", 0.0065, 0.7545, 0.3555], ["In", 0.26, 0.5107, 0.3548], ["Ga", 0.5036, 0.2534, 0.3544], ["In", 0.7566, 0.0089, 0.3579], ["Ga", 0.5024, 0.7525, 0.3552], ["In", 0.754, 0.5024, 0.3565], ["As", 0.1151, 0.125, 0.3114], ["As", 0.385, 0.375, 0.3114], ["As", 0.1151, 0.625, 0.3114], ["As", 0.385, 0.875, 0.3114], ["As", 0.6151, 0.125, 0.3114], ["As", 0.885, 0.375, 0.3114], ["As", 0.6151, 0.625, 0.3114], ["As", 0.885, 0.875, 0.3114], ["Ga", 0.0, 0.0, 0.2669], ["In", 0.25, 0.25, 0.2669], ["Ga", 0.0, 0.5, 0.2669], ["In", 0.25, 0.75, 0.2669], ["Ga", 0.5, 0.0, 0.2669], ["In", 0.75, 0.25, 0.2669], ["Ga", 0.5, 0.5, 0.2669], ["In", 0.75, 0.75, 0.2669], ["As", 0.1151, 0.375, 0.2224], ["As", 0.385, 0.125, 0.2224], ["As", 0.1151, 0.875, 0.2224], ["As", 0.385, 0.625, 0.2224], ["As", 0.6151, 0.375, 0.2224], ["As", 0.885, 0.125, 0.2224], ["As", 0.6151, 0.875, 0.2224], ["As", 0.885, 0.625, 0.2224], ["Ga", 0.0, 0.25, 0.1779], ["In", 0.25, 0.0, 0.1779], ["Ga", 0.0, 0.75, 0.1779], ["In", 0.25, 0.5, 0.1779], ["Ga", 0.5, 0.25, 0.1779], ["In", 0.75, 0.0, 0.1779], ["Ga", 0.5, 0.75, 0.1779], ["In", 0.75, 0.5, 0.1779], ["As", 0.1151, 0.125, 0.1334], ["As", 0.385, 0.375, 0.1334], ["As", 0.1151, 0.625, 0.1334], ["As", 0.385, 0.875, 0.1334], ["As", 0.6151, 0.125, 0.1334], ["As", 0.885, 0.375, 0.1334], ["As", 0.6151, 0.625, 0.1334], ["As", 0.885, 0.875, 0.1334], ["Ga", 0.0016, 0.0002, 0.0888], ["In", 0.2501, 0.2494, 0.0868], ["Ga", 0.004, 0.4982, 0.0894], ["In", 0.2467, 0.7541, 0.0888], ["Ga", 0.4996, 0.9997, 0.0902], ["In", 0.7454, 0.2547, 0.0883], ["Ga", 0.501, 0.4983, 0.0899], ["In", 0.7526, 0.7488, 0.0892], ["As", 0.1191, 0.3832, 0.0411], ["As", 0.3875, 0.1166, 0.0436], ["As", 0.1212, 0.885, 0.0417], ["As", 0.38, 0.6191, 0.0471], ["As", 0.6111, 0.382, 0.0425], ["As", 0.8857, 0.1266, 0.0452], ["As", 0.6157, 0.8738, 0.0444], ["As", 0.8937, 0.6295, 0.0446], ["Ga", 0.98, 0.2733, 0.0026], ["In", 0.2804, 0.979, 0.9941], ["Ga", 0.0238, 0.7417, 0.001], ["In", 0.2378, 0.5287, 0.9954], ["Ga", 0.5097, 0.2332, 0.0004], ["In", 0.7286, 0.0235, 0.0033], ["Ga", 0.4857, 0.7502, 0.0059], ["In", 0.7737, 0.4889, 0.0029], ["O", 0.4544, 0.1885, 0.7088], ["Be", 0.3242, 0.486, 0.8976], ["Pr", 0.5907, 0.0159, 0.8622], ["O", 0.5695, 0.8996, 0.5483], ["O", 0.2102, 0.0328, 0.9408], ["O", 0.8622, 0.7204, 0.6816], ["Pr", 0.0733, 0.1268, 0.8242], ["Pr", 0.8112, 0.1532, 0.7055], ["O", 0.2767, 0.6282, 0.8116], ["O", 0.7774, 0.3951, 0.8903], ["O", 0.5757, 0.5452, 0.4901], ["O", 0.9247, 0.1709, 0.8796], ["O", 0.0599, 0.9504, 0.7829], ["Pr", 0.2402, 0.4406, 0.5202], ["Pr", 0.4204, 0.7975, 0.9106], ["Pr", 0.1549, 0.7891, 0.6196], ["Pr", 0.4642, 0.8024, 0.6052], ["Pr", 0.6779, 0.4843, 0.7434], ["Pr", 0.4386, 0.9917, 0.6983], ["O", 0.4893, 0.8175, 0.7484], ["O", 0.5484, 0.8624, 0.6636], ["O", 0.9912, 0.3747, 0.8317], ["O", 0.7468, 0.8813, 0.778], ["O", 0.2382, 0.0839, 0.6857], ["Pr", 0.7942, 0.541, 0.4985], ["Be", 0.4288, 0.3933, 0.9392], ["O", 0.3492, 0.6864, 0.5045], ["Pr", 0.2034, 0.8483, 0.8228], ["Pr", 0.8363, 0.3189, 0.6053], ["O", 0.6256, 0.6295, 0.6934], ["O", 0.4507, 0.1276, 0.829], ["O", 0.041, 0.8717, 0.6696], ["O", 0.8379, 0.9474, 0.6776], ["O", 0.1264, 0.5946, 0.6439], ["Pr", 0.1868, 0.1578, 0.6215], ["O", 0.1987, 0.5167, 0.8771], ["O", 0.8691, 0.3627, 0.9764], ["Be", 0.3546, 0.0547, 0.8116], ["O", 0.3069, 0.8453, 0.6721], ["Pr", 0.3362, 0.1607, 0.8984], ["O", 0.5329, 0.2222, 0.5768], ["Pr", 0.6622, 0.0967, 0.5442], ["Pr", 0.4166, 0.6787, 0.7006], ["O", 0.4231, 0.8627, 0.8247], ["Pr", 0.5594, 0.2697, 0.653], ["Pr", 0.569, 0.4063, 0.55], ["O", 0.9628, 0.6416, 0.517], ["O", 0.1745, 0.6191, 0.5518], ["Pr", 0.7284, 0.6032, 0.633], ["O", 0.5507, 0.4588, 0.9377], ["O", 0.1818, 0.2658, 0.4923], ["O", 0.1367, 0.5788, 0.4701], ["Pr", 0.2871, 0.47, 0.632], ["O", 0.6122, 0.0916, 0.4738], ["O", 0.2411, 0.7456, 0.8818], ["Pr", 0.9111, 0.0162, 0.6129], ["Pr", 0.0372, 0.3535, 0.9013], ["O", 0.644, 0.0356, 0.7305], ["Pr", 0.0127, 0.0197, 0.9311], ["Pr", 0.526, 0.7673, 0.4957], ["Pr", 0.9331, 0.5536, 0.8171], ["O", 0.6956, 0.0923, 0.8041], ["Pr", 0.2148, 0.4043, 0.8149], ["O", 0.8545, 0.5508, 0.754], ["O", 0.106, 0.5379, 0.7699], ["Be", 0.4319, 0.8934, 0.7796], ["Be", 0.3933, 0.2438, 0.5828], ["O", 0.0608, 0.3716, 0.5608], ["O", 0.3218, 0.4775, 0.9455], ["O", 0.2473, 0.0421, 0.8367], ["O", 0.4013, 0.6329, 0.6314], ["O", 0.6519, 0.3606, 0.8018], ["O", 0.3749, 0.3542, 0.771], ["O", 0.3815, 0.3976, 0.4688], ["O", 0.8647, 0.1607, 0.5621], ["O", 0.6396, 0.1629, 0.9821], ["Pr", 0.5439, 0.2111, 0.771], ["O", 0.3929, 0.3694, 0.886], ["Be", 0.7005, 0.7129, 0.8597], ["O", 0.0596, 0.0415, 0.493], ["O", 0.736, 0.7394, 0.4961], ["O", 0.1204, 0.6452, 0.9729], ["O", 0.9772, 0.7637, 0.5909], ["O", 0.3792, 0.8368, 0.9788], ["Be", 0.6803, 0.845, 0.5667], ["O", 0.6728, 0.3011, 0.7157], ["O", 0.7867, 0.9941, 0.9431], ["O", 0.0315, 0.9414, 0.869], ["Be", 0.0273, 0.2912, 0.6734], ["O", 0.8241, 0.747, 0.8724], ["O", 0.9725, 0.1944, 0.6477], ["O", 0.6152, 0.7969, 0.881], ["O", 0.9429, 0.5372, 0.8994], ["O", 0.8928, 0.4812, 0.6453], ["O", 0.208, 0.75, 0.7518], ["O", 0.3546, 0.4652, 0.7005], ["Pr", 0.9944, 0.2441, 0.5111], ["O", 0.7816, 0.9286, 0.5671], ["Be", 0.0943, 0.6537, 0.5095], ["O", 0.4242, 0.2689, 0.9571], ["O", 0.1015, 0.9985, 0.5866], ["Pr", 0.4855, 0.6749, 0.8127], ["Be", 0.2758, 0.6236, 0.8601], ["Pr", 0.9977, 0.5593, 0.585], ["Be", 0.6057, 0.5702, 0.9478], ["Pr", 0.9963, 0.549, 0.7019], ["O", 0.6516, 0.7314, 0.5875], ["O", 0.0344, 0.7191, 0.829], ["Pr", 0.2375, 0.9956, 0.5273], ["O", 0.1465, 0.3332, 0.6618], ["O", 0.6647, 0.6083, 0.8352], ["O", 0.4843, 0.5517, 0.7576], ["O", 0.3616, 0.2673, 0.6317], ["O", 0.0195, 0.2088, 0.9544], ["Pr", 0.2713, 0.2656, 0.7147], ["O", 0.2914, 0.8281, 0.5663], ["Pr", 0.059, 0.6934, 0.9043], ["O", 0.9551, 0.8065, 0.9551], ["O", 0.3759, 0.3875, 0.5666], ["O", 0.7029, 0.2946, 0.511], ["Pr", 0.7688, 0.2221, 0.9316], ["Be", 0.2524, 0.7289, 0.5352], ["Pr", 0.9079, 0.8684, 0.8202], ["O", 0.9374, 0.4119, 0.4745], ["Pr", 0.9325, 0.8361, 0.5271], ["O", 0.8014, 0.497, 0.5639], ["Pr", 0.8074, 0.2527, 0.8279], ["O", 0.4056, 0.9296, 0.479], ["O", 0.452, 0.9928, 0.9062], ["O", 0.565, 0.6925, 0.9608], ["O", 0.6414, 0.4198, 0.6176], ["Be", 0.4042, 0.4567, 0.744], ["O", 0.1453, 0.7849, 0.5053], ["O", 0.7437, 0.572, 0.9437], ["Be", 0.0095, 0.2668, 0.7532], ["O", 0.3639, 0.0017, 0.7672], ["Be", 0.1887, 0.6394, 0.7759], ["O", 0.1762, 0.2563, 0.8665], ["Be", 0.8211, 0.5028, 0.9115], ["Pr", 0.5787, 0.421, 0.8677], ["Pr", 0.1592, 0.9214, 0.7203], ["O", 0.7322, 0.1762, 0.6398], ["Be", 0.6962, 0.9998, 0.7717], ["O", 0.6513, 0.2031, 0.8789], ["Be", 0.9166, 0.8377, 0.6757], ["Pr", 0.7561, 0.7916, 0.937], ["O", 0.3105, 0.1429, 0.5664], ["O", 0.1347, 0.2564, 0.7693], ["Pr", 0.6957, 0.8248, 0.7104], ["O", 0.4067, 0.5942, 0.8746], ["O", 0.9192, 0.1854, 0.7719], ["O", 0.9737, 0.327, 0.7137], ["O", 0.8873, 0.9028, 0.4615]]}, "structure_after_r2scan": {"lattice_angstrom": [[11.782, 0.0, 0.0], [0.0, 11.782, 0.0], [0.0, 0.0, 33.11]], "sites_fractional": [["Ga", 0.9977, 0.9909, 0.4453], ["In", 0.2717, 0.2716, 0.4407], ["Ga", 0.02, 0.4906, 0.4422], ["In", 0.2384, 0.7237, 0.4546], ["Ga", 0.4951, 0.005, 0.4478], ["In", 0.7008, 0.2257, 0.4534], ["Ga", 0.4872, 0.4861, 0.4487], ["In", 0.7757, 0.7806, 0.4381], ["As", 0.1229, 0.3723, 0.3946], ["As", 0.3884, 0.1256, 0.4005], ["As", 0.1228, 0.866, 0.4038], ["As", 0.39, 0.6308, 0.4041], ["As", 0.6112, 0.3712, 0.4026], ["As", 0.8812, 0.1372, 0.4075], ["As", 0.609, 0.877, 0.4007], ["As", 0.8933, 0.6235, 0.4013], ["Ga", 0.9958, 0.2487, 0.3564], ["In", 0.2479, 0.9965, 0.3576], ["Ga", 0.0048, 0.7525, 0.3563], ["In", 0.2579, 0.5083, 0.356], ["Ga", 0.5009, 0.2507, 0.3554], ["In", 0.7547, 0.0065, 0.3587], ["Ga", 0.4998, 0.7496, 0.356], ["In", 0.751, 0.4992, 0.3579], ["As", 0.1151, 0.125, 0.3114], ["As", 0.385, 0.375, 0.3114], ["As", 0.1151, 0.625, 0.3114], ["As", 0.385, 0.875, 0.3114], ["As", 0.6151, 0.125, 0.3114], ["As", 0.885, 0.375, 0.3114], ["As", 0.6151, 0.625, 0.3114], ["As", 0.885, 0.875, 0.3114], ["Ga", 0.0, 0.0, 0.2669], ["In", 0.25, 0.25, 0.2669], ["Ga", 0.0, 0.5, 0.2669], ["In", 0.25, 0.75, 0.2669], ["Ga", 0.5, 0.0, 0.2669], ["In", 0.75, 0.25, 0.2669], ["Ga", 0.5, 0.5, 0.2669], ["In", 0.75, 0.75, 0.2669], ["As", 0.1151, 0.375, 0.2224], ["As", 0.385, 0.125, 0.2224], ["As", 0.1151, 0.875, 0.2224], ["As", 0.385, 0.625, 0.2224], ["As", 0.6151, 0.375, 0.2224], ["As", 0.885, 0.125, 0.2224], ["As", 0.6151, 0.875, 0.2224], ["As", 0.885, 0.625, 0.2224], ["Ga", 0.0, 0.25, 0.1779], ["In", 0.25, 0.0, 0.1779], ["Ga", 0.0, 0.75, 0.1779], ["In", 0.25, 0.5, 0.1779], ["Ga", 0.5, 0.25, 0.1779], ["In", 0.75, 0.0, 0.1779], ["Ga", 0.5, 0.75, 0.1779], ["In", 0.75, 0.5, 0.1779], ["As", 0.1151, 0.125, 0.1334], ["As", 0.385, 0.375, 0.1334], ["As", 0.1151, 0.625, 0.1334], ["As", 0.385, 0.875, 0.1334], ["As", 0.6151, 0.125, 0.1334], ["As", 0.885, 0.375, 0.1334], ["As", 0.6151, 0.625, 0.1334], ["As", 0.885, 0.875, 0.1334], ["Ga", 0.0028, 0.9986, 0.0884], ["In", 0.2497, 0.2491, 0.0858], ["Ga", 0.003, 0.4983, 0.0881], ["In", 0.2477, 0.7529, 0.0881], ["Ga", 0.499, 0.9992, 0.0893], ["In", 0.7453, 0.2547, 0.0878], ["Ga", 0.4994, 0.4992, 0.0892], ["In", 0.7519, 0.7491, 0.0884], ["As", 0.1167, 0.3814, 0.0393], ["As", 0.3861, 0.1142, 0.0428], ["As", 0.1216, 0.8834, 0.0411], ["As", 0.3774, 0.6168, 0.0454], ["As", 0.6076, 0.3802, 0.0423], ["As", 0.8858, 0.1244, 0.0453], ["As", 0.6124, 0.8713, 0.0431], ["As", 0.8919, 0.6293, 0.0434], ["Ga", 0.9741, 0.2712, 0.001], ["In", 0.2793, 0.9774, 0.9916], ["Ga", 0.0233, 0.741, 0.9993], ["In", 0.2343, 0.5279, 0.9925], ["Ga", 0.5103, 0.2295, 0.9992], ["In", 0.729, 0.0214, 0.003], ["Ga", 0.4813, 0.7486, 0.0033], ["In", 0.7671, 0.4895, 0.0023], ["O", 0.4498, 0.1731, 0.7093], ["Be", 0.3225, 0.4731, 0.8964], ["Pr", 0.5913, 0.0157, 0.8644], ["O", 0.5585, 0.8964, 0.5516], ["O", 0.2016, 0.0404, 0.9411], ["O", 0.8519, 0.7096, 0.6816], ["Pr", 0.0716, 0.1205, 0.822], ["Pr", 0.8034, 0.1403, 0.705], ["O", 0.2692, 0.6077, 0.8109], ["O", 0.7837, 0.3862, 0.8903], ["O", 0.5703, 0.5379, 0.4928], ["O", 0.9236, 0.1484, 0.8758], ["O", 0.0571, 0.9435, 0.7828], ["Pr", 0.2338, 0.4365, 0.5212], ["Pr", 0.4168, 0.7917, 0.9072], ["Pr", 0.1459, 0.7732, 0.6212], ["Pr", 0.453, 0.7945, 0.6082], ["Pr", 0.6695, 0.4701, 0.7412], ["Pr", 0.4297, 0.9766, 0.7017], ["O", 0.4865, 0.8041, 0.7489], ["O", 0.5457, 0.8628, 0.6634], ["O", 0.9861, 0.3611, 0.8292], ["O", 0.7452, 0.8706, 0.7773], ["O", 0.2332, 0.0689, 0.6866], ["Pr", 0.7849, 0.528, 0.5], ["Be", 0.4288, 0.3834, 0.9383], ["O", 0.3417, 0.6768, 0.5071], ["Pr", 0.199, 0.8382, 0.8223], ["Pr", 0.8237, 0.3087, 0.6066], ["O", 0.616, 0.6216, 0.6929], ["O", 0.449, 0.1119, 0.8271], ["O", 0.0333, 0.8583, 0.6709], ["O", 0.8305, 0.9375, 0.6777], ["O", 0.1164, 0.5825, 0.6442], ["Pr", 0.1777, 0.1464, 0.624], ["O", 0.1952, 0.4993, 0.8765], ["O", 0.8599, 0.3609, 0.9779], ["Be", 0.3487, 0.0407, 0.8121], ["O", 0.303, 0.8308, 0.6721], ["Pr", 0.3312, 0.154, 0.8966], ["O", 0.5221, 0.2115, 0.5778], ["Pr", 0.6558, 0.0889, 0.5464], ["Pr", 0.4124, 0.6626, 0.7011], ["O", 0.4138, 0.8382, 0.8259], ["Pr", 0.5519, 0.2516, 0.6525], ["Pr", 0.5596, 0.3972, 0.5523], ["O", 0.9548, 0.627, 0.5174], ["O", 0.165, 0.6108, 0.5535], ["Pr", 0.7181, 0.5932, 0.6327], ["O", 0.5502, 0.4524, 0.9385], ["O", 0.1745, 0.2671, 0.4917], ["O", 0.1312, 0.5713, 0.4715], ["Pr", 0.2785, 0.4585, 0.6328], ["O", 0.608, 0.0834, 0.4758], ["O", 0.235, 0.7319, 0.8811], ["Pr", 0.901, 0.008, 0.6131], ["Pr", 0.0365, 0.3518, 0.8976], ["O", 0.6385, 0.0271, 0.7322], ["Pr", 0.0061, 0.0132, 0.9283], ["Pr", 0.5209, 0.7594, 0.5005], ["Pr", 0.9285, 0.5432, 0.8155], ["O", 0.6946, 0.0812, 0.8052], ["Pr", 0.2066, 0.3957, 0.8121], ["O", 0.8419, 0.5425, 0.7542], ["O", 0.0953, 0.528, 0.7684], ["Be", 0.4241, 0.8728, 0.7812], ["Be", 0.382, 0.2351, 0.5844], ["O", 0.0555, 0.366, 0.5612], ["O", 0.3203, 0.4666, 0.9447], ["O", 0.2432, 0.0316, 0.8382], ["O", 0.3945, 0.6208, 0.6319], ["O", 0.6485, 0.3515, 0.8011], ["O", 0.3686, 0.3404, 0.7709], ["O", 0.3749, 0.3954, 0.4696], ["O", 0.8554, 0.1543, 0.5613], ["O", 0.6428, 0.1623, 0.9822], ["Pr", 0.5428, 0.1992, 0.7709], ["O", 0.396, 0.3581, 0.8863], ["Be", 0.6947, 0.7104, 0.8604], ["O", 0.0567, 0.0424, 0.4934], ["O", 0.7332, 0.731, 0.4971], ["O", 0.1172, 0.6452, 0.9703], ["O", 0.9655, 0.752, 0.5925], ["O", 0.3743, 0.8331, 0.9758], ["Be", 0.668, 0.8385, 0.5693], ["O", 0.6667, 0.2883, 0.7139], ["O", 0.7834, 0.9925, 0.9421], ["O", 0.0341, 0.9119, 0.8708], ["Be", 0.0184, 0.2818, 0.6738], ["O", 0.8205, 0.7426, 0.8723], ["O", 0.962, 0.1841, 0.6487], ["O", 0.6145, 0.8019, 0.8811], ["O", 0.942, 0.5342, 0.8963], ["O", 0.8826, 0.4722, 0.6448], ["O", 0.2045, 0.7395, 0.7531], ["O", 0.3457, 0.4546, 0.7011], ["Pr", 0.9893, 0.2394, 0.5122], ["O", 0.7728, 0.918, 0.5679], ["Be", 0.0864, 0.6447, 0.5109], ["O", 0.4225, 0.2589, 0.9562], ["O", 0.0905, 0.9909, 0.5875], ["Pr", 0.4767, 0.6544, 0.8128], ["Be", 0.2679, 0.6101, 0.86], ["Pr", 0.9887, 0.548, 0.5858], ["Be", 0.6041, 0.5662, 0.9466], ["Pr", 0.9833, 0.5379, 0.7016], ["O", 0.6369, 0.7199, 0.5863], ["O", 0.0294, 0.7079, 0.8257], ["Pr", 0.2221, 0.9853, 0.5314], ["O", 0.1386, 0.32, 0.6625], ["O", 0.6539, 0.5997, 0.8405], ["O", 0.4802, 0.5364, 0.7572], ["O", 0.3528, 0.2572, 0.6336], ["O", 0.9961, 0.2089, 0.9505], ["Pr", 0.2691, 0.2541, 0.7138], ["O", 0.2817, 0.8183, 0.569], ["Pr", 0.0476, 0.6996, 0.9014], ["O", 0.9522, 0.8092, 0.9545], ["O", 0.3655, 0.3804, 0.5687], ["O", 0.6919, 0.292, 0.5121], ["Pr", 0.7751, 0.2173, 0.9322], ["Be", 0.244, 0.7201, 0.5376], ["Pr", 0.9062, 0.8585, 0.8188], ["O", 0.9258, 0.402, 0.4736], ["Pr", 0.916, 0.8174, 0.5283], ["O", 0.7892, 0.4862, 0.5656], ["Pr", 0.8043, 0.2424, 0.8273], ["O", 0.403, 0.9152, 0.4786], ["O", 0.4426, 0.9867, 0.9055], ["O", 0.5631, 0.6902, 0.9589], ["O", 0.6323, 0.4081, 0.6197], ["Be", 0.3974, 0.4434, 0.7443], ["O", 0.1358, 0.7765, 0.5072], ["O", 0.7428, 0.5693, 0.9421], ["Be", 0.0012, 0.2583, 0.7521], ["O", 0.3496, 0.977, 0.7693], ["Be", 0.18, 0.6282, 0.7759], ["O", 0.1747, 0.2501, 0.8636], ["Be", 0.8219, 0.4992, 0.9102], ["Pr", 0.5828, 0.4088, 0.8687], ["Pr", 0.1531, 0.908, 0.7204], ["O", 0.723, 0.1585, 0.6377], ["Be", 0.6937, 0.9891, 0.7726], ["O", 0.6502, 0.2009, 0.8792], ["Be", 0.908, 0.8267, 0.6757], ["Pr", 0.7509, 0.7889, 0.9363], ["O", 0.2976, 0.1356, 0.5681], ["O", 0.1279, 0.2454, 0.767], ["Pr", 0.6886, 0.8155, 0.7104], ["O", 0.4002, 0.5827, 0.8739], ["O", 0.9114, 0.176, 0.7706], ["O", 0.9627, 0.3215, 0.7133], ["O", 0.8835, 0.8979, 0.4627]]}, "definitions": "The barrier for holes is the channel's valence edge less the insulator's, and that for electrons is the insulator's conduction edge less the channel's. By our own rule, the glass's valence edge passes over one filled level for every 20 anions, which in oxides usually puts it 0.2 to 0.7 eV under the highest, and with nitrogen can put it further. Its conduction edge passes over up to as many empty levels that are spread over fewer than ten atoms.", "run_times": ["r²SCAN and HSE06 on the channel's crystal in our DFT code (8 atoms): 279 s on 16 vCPUs (AMD EPYC).", "melt, quench and vibrations of the glass with PET-MAD, 6 runs (101 atoms): 842 to 1,648 s each on 4 vCPUs (AMD EPYC, Intel Xeon).", "r²SCAN relaxation of the glass in our DFT code, 6 runs (101 atoms): 229 to 1,074 s each on 16 vCPUs (AMD EPYC, Intel Xeon).", "levels of the glass in our DFT code, once with HSE06 and twice with dielectric-dependent PBE0, 6 runs (101 atoms): 242 to 368 s each on 16 vCPUs (Intel Xeon).", "melt and quench of the insulator on the channel with PET-MAD, 10 runs (241 atoms): 451 to 1,499 s each on 16 vCPUs (AMD EPYC, Intel Xeon).", "r²SCAN relaxation of the stack in our DFT code, 10 runs (241 atoms): 397 to 1,358 s each on 16 vCPUs (AMD EPYC, Intel Xeon)."]}